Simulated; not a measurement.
{"formula": "TbRu2CP", "space_group": "Cmcm", "property": "plasma frequency and Fermi velocity", "method": {"name": "r²SCAN", "program": "Our DFT code and BoltzTraP2 26.3.1", "known_error": "In our tests on 28 metals, its plasma frequencies missed the measured ones by 13% in the median and were mostly too high, most of all in the magnets Fe and FeSn, at 1.7 and 2.6 times the measured."}, "notes": ["BoltzTraP2 interpolated the bands from 605 irreducible k-points. The sums over the Fermi surface are at 300 K, without spin–orbit coupling. The plasma frequency is Drude's, unscreened. All electrons are taken to have one mean free path λ, which isn't calculated. Correlations that make electrons heavier are left out.", "The remaining notes are on the crystal's structure and ground state.", "Tb is calculated as trivalent, with its 4f electrons held in the core, so their moment and levels are left out. Its PAW file is pslibrary's, regenerated with an added f projector that was set by agreement with VASP."], "structure": {"cell": {"a": 3.784, "b": 10.955, "c": 7.037}, "sites": [["Tb", "4c", 0, 0.4554, 0.25], ["Ru", "8f", 0, 0.1657, 0.0535], ["C", "4a", 0, 0, 0], ["P", "4c", 0, 0.7308, 0.25]], "relaxed_in": "r²SCAN", "starting_structure": "a calculated one from the Materials Project"}, "values": {"plasma_frequency_eV": 3.21, "rms_fermi_velocity_1e5_m_per_s": 4.38, "resistivity_times_mean_free_path_1e-16_ohm_m2": 21.9, "lowest_plasma_frequency_eV": 2.58, "highest_plasma_frequency_eV": 4.0, "resistivity_times_mean_free_path_along_best_axis_1e-16_ohm_m2": 14.4, "resistivity_times_mean_free_path_along_worst_axis_1e-16_ohm_m2": 33.5}, "ground_state": {"method": "r²SCAN", "program": "our DFT code", "energy_above_hull_meV_per_atom": 0, "magnetic_order_without_4f_moments": "none"}, "notes_on_the_results": {"notes": ["The plasma frequency is 4.00 eV along c, 2.89 along a and 2.58 along b, with a root mean square of 3.21. On their own k-mesh, these sums have 0.30 states per eV and atom at the Fermi level.", "The resistivity times λ is 14.4 × 10⁻¹⁶ Ω m² along c, 26.4 along a and 33.5 along b, with a harmonic mean of 21.9."]}, "run_times": {"this_property": ["Our DFT code, r²SCAN single point with band energies, 5 runs (10 atoms, 324 k-points): from 10 s (bands at 102 k-points) to 15 s (bands at 605 k-points) on 16 vCPUs (AMD EPYC), summing to 62 s.", "BoltzTraP2, band interpolation and Boltzmann transport, 3 runs (10 atoms, 5 bands): from 3 s (102 irreducible k-points) to 6 s (605 irreducible k-points) on 4 vCPUs (AMD EPYC), summing to 14 s.", "Together these used 17 vCPU-minutes."]}}